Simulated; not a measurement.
{"formula": "Rb2KCeCl6", "space_group": "P2_1/c", "property": "effective masses", "method": {"name": "r²SCAN+U without spin–orbit coupling or phonons, as the bare bands' conductivity masses, averaged over each edge's carriers at 300 K", "program": "The DFT code and BoltzTraP2 26.3.1"}, "notes": ["A carrier's mass is the harmonic mean over directions.", "The distance to the next band is the least at one k-point, among the states within 0.1 eV of the edge.", "A density-of-states mass is that of one band with both spins which would hold as many carriers.", "The moments are held in their order, which a real crystal may have lost at 300 K. Another order, even of nearly the same energy, can halve or double a heavy mass.", "Values are capped at 50 mₑ. A heavier mass is only rough, and the interpolation's noise can make it far too light.", "These masses can depend strongly on the U, and with the same U two codes differed by a quarter in one of our tests. Real carriers in such a crystal may hop as small polarons, which are left out.", "Coordinates of k are in the reciprocal axes of the conventional cell.", "The remaining notes are on the crystal's structure and ground state.", "In our tests on UO₂, CeO₂ and CeF₃, the gap in r²SCAN+U was about 1 to 3 eV too narrow (against the measured gaps in Chen and Kaltsoyannis, J. Phys. Chem. C 126, 11426, 2022; Lukens et al., Chemical Science, 2023; and Itoh et al., Journal of Luminescence, 2009).", "r²SCAN+U can choose the wrong magnetic order, or give one to a crystal that really has none."], "caution": "Some of these results are doubtful; see the notes after them.", "values": {"electron_mass_mₑ": "over 50", "electron_masses_by_direction_mₑ": {"along b": "over 50", "at 13° from [10−1]": "over 50", "at 22° from [101]": "over 50"}, "electron_density_of_states_mass_mₑ": 34, "effective_density_of_conduction_states_at_300_K_per_cm3": 4.9e+21, "conduction_bottom_at": "zone-boundary point k = (0, 0.5, 0.5)", "distance_to_the_next_conduction_band_of_its_spin_eV": 0.0, "distance_to_the_conduction_bottom_of_the_other_spin_eV": 0.83, "hole_mass_mₑ": "over 50", "hole_masses_by_direction_mₑ": {"at 7° from a": "over 50", "across that direction": "over 50"}, "hole_density_of_states_mass_mₑ": 23, "effective_density_of_valence_states_at_300_K_per_cm3": 2.8e+21, "valence_top_at": "Γ", "distance_to_the_next_valence_band_of_its_spin_eV": 0.0, "distance_to_the_valence_top_of_the_other_spin_eV": 2.32}, "structure": {"cell": {"a": 7.662, "b": 8.156, "c": 13.286, "beta": 124.03}, "sites": [["Rb", "4e", 0.2191, 0.073, 0.7464], ["K", "2a", 0, 0, 0], ["Ce", "2d", 0.5, 0, 0.5], ["Cl", "4e", 0.1551, 0.1842, 0.4467], ["Cl", "4e", 0.2566, 0.7179, 0.4346], ["Cl", "4e", 0.3803, 0.0451, 0.2635]], "relaxed_in": "r²SCAN+U (U = 1 eV on Ce)", "starting_structure": "a calculated one from the Alexandria database"}, "ground_state": {"method": "r²SCAN+U", "program": "dft", "energy_above_hull_meV_per_atom": 19, "magnetic_order": "ferromagnetic", "kind_of_order_is_decided_in_this_method": false}, "notes_on_the_results": {"notes": ["Electrons, whose edge lies at the zone-boundary point k = (0, 0.5, 0.5): 490 mₑ along b, 950 at 13° from [10−1] and 1000 at 22° from [101], with a harmonic mean of 730. Their density-of-states mass, that of one band with both spins which would hold as many carriers as all their valleys do, is 33.7 mₑ. Two bands of one spin meet at the edge, to within 5 meV. The other spin's edge lies about 0.83 eV higher.", "The valence band comes within 0.02 eV of its top at the zone-boundary point k = (0, 0.5, 0.5) too.", "Holes, whose edge lies at Γ: 50000 mₑ at 7° from a and over 100000 across that direction, with a harmonic mean of over 100000. Their band comes within 0.02 eV of that edge at the zone-boundary point k = (0, 0.5, 0.5), where the gap counts as direct. Their density-of-states mass, that of one band with both spins which would hold as many carriers as all their valleys do, is 23.2 mₑ. Two bands of one spin meet at the edge, to within 5 meV. The other spin's edge lies about 2.32 eV lower.", "HSE06 puts the conduction bottom at zone-boundary point k = (0.5, 0, 0), so the electrons' masses may differ from these.", "HSE06 puts the valence top at zone-boundary point k = (0.5, 0, 0), so the holes' masses may differ from these.", "The gap of these bands, 2.18 eV, is well under HSE06's, 4.87, so their edges may be other states than the real ones, or have other shapes.", "The conduction band may be cerium's 4f, which r²SCAN misplaces.", "A check of the slopes at some points suggests that the interpolation makes the electrons about 9% too heavy.", "The remaining notes are on the crystal's structure and ground state.", "The magnetic order is undecided, since the lowest states are too close to rank with confidence. The spins lie 7.7 Å or more apart and hardly couple, so they would be paramagnetic at all but the lowest temperatures."], "on_the_method": {"known_error": "We have no test on magnets or on bands as narrow as its electrons' and holes', whose masses depend strongly on the functional and the U, and whose real carriers often hop as small polarons."}}, "run_times": {"this_property": ["r²SCAN+U single point with band energies, 4 runs (20 atoms, 60 k-points, spin-polarised): from 71 s (bands at 32 k-points) to 7.3 min (bands at 320 k-points) on 16 vCPUs (Intel Xeon), summing to 13 min.", "BoltzTraP2, band interpolation and Boltzmann transport (20 atoms, 8 bands, 32 irreducible k-points): 2 s on 4 vCPUs (Intel Xeon).", "Together these used 3.5 vCPU-hours."]}}